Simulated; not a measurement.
{"material": "amorphous Hf₀.₈Ti₀.₂O₂ on 4H-SiC", "family": "amorphous insulators on GaN and silicon carbide", "design": {"channel": "4H-SiC", "host": "Hf", "guest": "Ti", "share": 0.2, "nitrogen": 0}, "what": "one periodic stack of amorphous Hf₀.₈Ti₀.₂O₂ and 4H-SiC(0001), with two interfaces", "formula": "Hf24Ti6C120H24O72Si120", "method": "Quenched from the melt with the learned potential PET-MAD, and partly relaxed in r²SCAN with the channel's inner planes held. The barriers use this stack's line-up, HSE06 edges for the channel, and dielectric-dependent PBE0 edges for the vibrating glass. The channel is two mirrored halves, whose backs are capped with hydrogen and face each other across a gap.", "check_against_measurements": {"summary": "Barriers for holes were compared with 18 photoemission values from three groups, mostly of simple oxides on GaN. A change of insulator within one group's values was 0.63 eV off, against 1.03 eV for predicting no change, but among the metal oxides alone it was hardly better than predicting no change. Barriers for electrons failed the same check (1.6 eV off, no better than no change), and oxynitrides, the interface's own dipole and the other properties are unchecked.", "properties": {"barrier for holes": {"bar": "missed, with an error in a change of 0.63 eV, where 0.5 was allowed and predicting no change gives 1.03", "least_change_taken_as_resolved": "0.65 eV"}}, "failed": {"barrier for electrons": "an error in a change of 1.63 eV, against a bar of 0.50 and 1.60 for predicting no change"}}, "known_limit": "Against 12 measured cases on GaN and SiC, ten of this method's conduction edges were within about 0.8 eV, as often high as low. MgO's was about 3 eV too low, and that of an oxide of Al and Ti 1.5 eV too high. So a change in the barrier for electrons between insulators was no better than predicting none.", "caveats": ["By our own rule, a cell is partly crystallised if its cations' strongest Bragg peak is over half a perfect crystal's. Glassy ones have 0.15 to 0.4 of it, and some lie between.", "The hybrid's gaps of these glasses can miss those of real films by about 2 eV either way. Silica's is 9.9 eV against a measured 8.9 (Afanas'ev and Stesmans, 2000), and MgO's barriers on GaN are 2.3 eV for holes and 0.1 for electrons, against a measured 1.2 and 2.8 (Supardan and colleagues, 2019)."], "against_photoemission": "This very pair wasn't compared. In the check's HfO₂ on 4H-SiC, the insulator's conduction edge over the channel's valence edge is 0.23 eV above one group's measured value, and the barrier for holes is 0.57 eV above one group's measured value. This design may miss by another amount.", "quench_ps": 13.8, "partly_crystallised": false, "strongest_bragg_peak_of_the_cations": 0.333, "barriers_ev": {"electrons": 0.636, "holes": 1.819}, "r2scan_gap_at_one_k_point_ev": 2.098, "largest_force_left_ev_angstrom": 0.07, "structure_from_learned_potential": {"lattice_angstrom": [[9.228, 5.328, 0.0], [-9.228, 5.328, 0.0], [0.0, 0.0, 43.235]], "sites_fractional": [["Si", 0.9973, 0.504, 0.635], ["Si", 0.1653, 0.8363, 0.6333], ["Si", 0.0014, 0.0086, 0.6338], ["Si", 0.1684, 0.3382, 0.6344], ["Si", 0.3336, 0.6713, 0.6331], ["Si", 0.3345, 0.1708, 0.6345], ["Si", 0.4992, 0.5029, 0.634], ["Si", 0.6646, 0.8359, 0.6333], ["Si", 0.5008, 0.0051, 0.6328], ["Si", 0.6659, 0.3372, 0.6343], ["Si", 0.8353, 0.6726, 0.6334], ["Si", 0.8356, 0.1747, 0.6357], ["C", 0.1647, 0.6684, 0.6197], ["C", 0.3323, 0.0031, 0.6192], ["C", 0.1684, 0.1715, 0.6196], ["C", 0.3334, 0.504, 0.6194], ["C", 0.5002, 0.8373, 0.6187], ["C", 0.5003, 0.3367, 0.6196], ["C", 0.6672, 0.6699, 0.6194], ["C", 0.8325, 0.0054, 0.6202], ["C", 0.6691, 0.172, 0.6199], ["C", 0.8323, 0.5039, 0.6197], ["C", 0.0008, 0.8399, 0.6193], ["C", 0.0009, 0.3388, 0.6202], ["Si", 0.166, 0.6664, 0.5757], ["Si", 0.3328, 0.0005, 0.5756], ["Si", 0.1671, 0.1674, 0.5758], ["Si", 0.3331, 0.5004, 0.5757], ["Si", 0.5001, 0.8339, 0.5753], ["Si", 0.5001, 0.3338, 0.5758], ["Si", 0.6667, 0.6669, 0.5757], ["Si", 0.833, 0.0013, 0.576], ["Si", 0.6675, 0.1677, 0.5759], ["Si", 0.833, 0.5004, 0.5758], ["Si", 0.0002, 0.8347, 0.5756], ["Si", 0.0, 0.3344, 0.5761], ["C", 0.1667, 0.5, 0.5612], ["C", 0.3333, 0.8333, 0.5612], ["C", 0.1667, 1.0, 0.5612], ["C", 0.3333, 0.3333, 0.5612], ["C", 0.5, 0.6667, 0.5612], ["C", 0.5, 0.1667, 0.5612], ["C", 0.6667, 0.5, 0.5612], ["C", 0.8333, 0.8333, 0.5612], ["C", 0.6667, 1.0, 0.5612], ["C", 0.8333, 0.3333, 0.5612], ["C", 0.0, 0.6667, 0.5612], ["C", 0.0, 0.1667, 0.5612], ["Si", 0.1667, 0.5, 0.5174], ["Si", 0.3333, 0.8333, 0.5174], ["Si", 0.1667, 1.0, 0.5174], ["Si", 0.3333, 0.3333, 0.5174], ["Si", 0.5, 0.6667, 0.5174], ["Si", 0.5, 0.1667, 0.5174], ["Si", 0.6667, 0.5, 0.5174], ["Si", 0.8333, 0.8333, 0.5174], ["Si", 0.6667, 1.0, 0.5174], ["Si", 0.8333, 0.3333, 0.5174], ["Si", 0.0, 0.6667, 0.5174], ["Si", 0.0, 0.1667, 0.5174], ["C", 0.1667, 0.6667, 0.5028], ["C", 0.3333, 0.0, 0.5028], ["C", 0.1667, 0.1667, 0.5028], ["C", 0.3333, 0.5, 0.5028], ["C", 0.5, 0.8333, 0.5028], ["C", 0.5, 0.3333, 0.5028], ["C", 0.6667, 0.6667, 0.5028], ["C", 0.8333, 0.0, 0.5028], ["C", 0.6667, 0.1667, 0.5028], ["C", 0.8333, 0.5, 0.5028], ["C", 0.0, 0.8333, 0.5028], ["C", 0.0, 0.3333, 0.5028], ["Si", 0.1667, 0.6667, 0.4591], ["Si", 0.3333, 0.0, 0.4591], ["Si", 0.1667, 0.1667, 0.4591], ["Si", 0.3333, 0.5, 0.4591], ["Si", 0.5, 0.8333, 0.4591], ["Si", 0.5, 0.3333, 0.4591], ["Si", 0.6667, 0.6667, 0.4591], ["Si", 0.8333, 0.0, 0.4591], ["Si", 0.6667, 0.1667, 0.4591], ["Si", 0.8333, 0.5, 0.4591], ["Si", 0.0, 0.8333, 0.4591], ["Si", 0.0, 0.3333, 0.4591], ["C", 1.0, 0.5, 0.4447], ["C", 0.1667, 0.8333, 0.4447], ["C", 0.0, 0.0, 0.4447], ["C", 0.1667, 0.3333, 0.4447], ["C", 0.3333, 0.6667, 0.4447], ["C", 0.3333, 0.1667, 0.4447], ["C", 0.5, 0.5, 0.4447], ["C", 0.6667, 0.8333, 0.4447], ["C", 0.5, 1.0, 0.4447], ["C", 0.6667, 0.3333, 0.4447], ["C", 0.8333, 0.6667, 0.4447], ["C", 0.8333, 0.1667, 0.4447], ["Si", 1.0, 0.5, 0.4009], ["Si", 0.1667, 0.8333, 0.4009], ["Si", 0.0, 0.0, 0.4009], ["Si", 0.1667, 0.3333, 0.4009], ["Si", 0.3333, 0.6667, 0.4009], ["Si", 0.3333, 0.1667, 0.4009], ["Si", 0.5, 0.5, 0.4009], ["Si", 0.6667, 0.8333, 0.4009], ["Si", 0.5, 1.0, 0.4009], ["Si", 0.6667, 0.3333, 0.4009], ["Si", 0.8333, 0.6667, 0.4009], ["Si", 0.8333, 0.1667, 0.4009], ["C", 0.1667, 0.6667, 0.3863], ["C", 0.3333, 0.0, 0.3863], ["C", 0.1667, 0.1667, 0.3863], ["C", 0.3333, 0.5, 0.3863], ["C", 0.5, 0.8333, 0.3863], ["C", 0.5, 0.3333, 0.3863], ["C", 0.6667, 0.6667, 0.3863], ["C", 0.8333, 0.0, 0.3863], ["C", 0.6667, 0.1667, 0.3863], ["C", 0.8333, 0.5, 0.3863], ["C", 0.0, 0.8333, 0.3863], ["C", 0.0, 0.3333, 0.3863], ["H", 0.1667, 0.6667, 0.3616], ["H", 0.3333, 0.0, 0.3616], ["H", 0.1667, 0.1667, 0.3616], ["H", 0.3333, 0.5, 0.3616], ["H", 0.5, 0.8333, 0.3616], ["H", 0.5, 0.3333, 0.3616], ["H", 0.6667, 0.6667, 0.3616], ["H", 0.8333, 0.0, 0.3616], ["H", 0.6667, 0.1667, 0.3616], ["H", 0.8333, 0.5, 0.3616], ["H", 0.0, 0.8333, 0.3616], ["H", 0.0, 0.3333, 0.3616], ["Si", 0.0009, 0.5014, 0.0004], ["Si", 0.1642, 0.8341, 0.9996], ["Si", 0.9978, 0.9991, 0.9994], ["Si", 0.1635, 0.3324, 0.9995], ["Si", 0.3309, 0.6657, 0.9994], ["Si", 0.3341, 0.168, 0.9997], ["Si", 0.5023, 0.5022, 0.9983], ["Si", 0.6612, 0.8334, 0.9978], ["Si", 0.4986, 0.0, 0.0001], ["Si", 0.6674, 0.3369, 0.0005], ["Si", 0.8329, 0.6682, 0.0018], ["Si", 0.8306, 0.1699, 0.0008], ["C", 0.166, 0.6686, 0.0142], ["C", 0.3321, 0.9998, 0.0142], ["C", 0.1653, 0.1666, 0.0136], ["C", 0.3323, 0.4987, 0.0133], ["C", 0.4977, 0.833, 0.0139], ["C", 0.4995, 0.3353, 0.014], ["C", 0.6652, 0.6698, 0.014], ["C", 0.83, 0.9998, 0.0132], ["C", 0.6638, 0.167, 0.0146], ["C", 0.8348, 0.5018, 0.0153], ["C", 0.0005, 0.8359, 0.0148], ["C", 0.9993, 0.3341, 0.015], ["Si", 0.1666, 0.6672, 0.0581], ["Si", 0.3331, 0.9998, 0.0581], ["Si", 0.1664, 0.1668, 0.0578], ["Si", 0.3332, 0.4995, 0.0576], ["Si", 0.4998, 0.8331, 0.0579], ["Si", 0.4998, 0.3339, 0.0579], ["Si", 0.666, 0.6675, 0.0579], ["Si", 0.8324, 0.9994, 0.0577], ["Si", 0.666, 0.1666, 0.0583], ["Si", 0.8338, 0.5002, 0.0585], ["Si", 0.0005, 0.8342, 0.0584], ["Si", 0.0, 0.3335, 0.0584], ["C", 0.1667, 0.5, 0.0727], ["C", 0.3333, 0.8333, 0.0727], ["C", 0.1667, 1.0, 0.0727], ["C", 0.3333, 0.3333, 0.0727], ["C", 0.5, 0.6667, 0.0727], ["C", 0.5, 0.1667, 0.0727], ["C", 0.6667, 0.5, 0.0727], ["C", 0.8333, 0.8333, 0.0727], ["C", 0.6667, 1.0, 0.0727], ["C", 0.8333, 0.3333, 0.0727], ["C", 0.0, 0.6667, 0.0727], ["C", 0.0, 0.1667, 0.0727], ["Si", 0.1667, 0.5, 0.1165], ["Si", 0.3333, 0.8333, 0.1165], ["Si", 0.1667, 1.0, 0.1165], ["Si", 0.3333, 0.3333, 0.1165], ["Si", 0.5, 0.6667, 0.1165], ["Si", 0.5, 0.1667, 0.1165], ["Si", 0.6667, 0.5, 0.1165], ["Si", 0.8333, 0.8333, 0.1165], ["Si", 0.6667, 1.0, 0.1165], ["Si", 0.8333, 0.3333, 0.1165], ["Si", 0.0, 0.6667, 0.1165], ["Si", 0.0, 0.1667, 0.1165], ["C", 0.1667, 0.6667, 0.1311], ["C", 0.3333, 0.0, 0.1311], ["C", 0.1667, 0.1667, 0.1311], ["C", 0.3333, 0.5, 0.1311], ["C", 0.5, 0.8333, 0.1311], ["C", 0.5, 0.3333, 0.1311], ["C", 0.6667, 0.6667, 0.1311], ["C", 0.8333, 0.0, 0.1311], ["C", 0.6667, 0.1667, 0.1311], ["C", 0.8333, 0.5, 0.1311], ["C", 0.0, 0.8333, 0.1311], ["C", 0.0, 0.3333, 0.1311], ["Si", 0.1667, 0.6667, 0.1747], ["Si", 0.3333, 0.0, 0.1747], ["Si", 0.1667, 0.1667, 0.1747], ["Si", 0.3333, 0.5, 0.1747], ["Si", 0.5, 0.8333, 0.1747], ["Si", 0.5, 0.3333, 0.1747], ["Si", 0.6667, 0.6667, 0.1747], ["Si", 0.8333, 0.0, 0.1747], ["Si", 0.6667, 0.1667, 0.1747], ["Si", 0.8333, 0.5, 0.1747], ["Si", 0.0, 0.8333, 0.1747], ["Si", 0.0, 0.3333, 0.1747], ["C", 1.0, 0.5, 0.1891], ["C", 0.1667, 0.8333, 0.1891], ["C", 0.0, 0.0, 0.1891], ["C", 0.1667, 0.3333, 0.1891], ["C", 0.3333, 0.6667, 0.1891], ["C", 0.3333, 0.1667, 0.1891], ["C", 0.5, 0.5, 0.1891], ["C", 0.6667, 0.8333, 0.1891], ["C", 0.5, 1.0, 0.1891], ["C", 0.6667, 0.3333, 0.1891], ["C", 0.8333, 0.6667, 0.1891], ["C", 0.8333, 0.1667, 0.1891], ["Si", 1.0, 0.5, 0.2329], ["Si", 0.1667, 0.8333, 0.2329], ["Si", 0.0, 0.0, 0.2329], ["Si", 0.1667, 0.3333, 0.2329], ["Si", 0.3333, 0.6667, 0.2329], ["Si", 0.3333, 0.1667, 0.2329], ["Si", 0.5, 0.5, 0.2329], ["Si", 0.6667, 0.8333, 0.2329], ["Si", 0.5, 1.0, 0.2329], ["Si", 0.6667, 0.3333, 0.2329], ["Si", 0.8333, 0.6667, 0.2329], ["Si", 0.8333, 0.1667, 0.2329], ["C", 0.1667, 0.6667, 0.2475], ["C", 0.3333, 0.0, 0.2475], ["C", 0.1667, 0.1667, 0.2475], ["C", 0.3333, 0.5, 0.2475], ["C", 0.5, 0.8333, 0.2475], ["C", 0.5, 0.3333, 0.2475], ["C", 0.6667, 0.6667, 0.2475], ["C", 0.8333, 0.0, 0.2475], ["C", 0.6667, 0.1667, 0.2475], ["C", 0.8333, 0.5, 0.2475], ["C", 0.0, 0.8333, 0.2475], ["C", 0.0, 0.3333, 0.2475], ["H", 0.1667, 0.6667, 0.2723], ["H", 0.3333, 0.0, 0.2723], ["H", 0.1667, 0.1667, 0.2723], ["H", 0.3333, 0.5, 0.2723], ["H", 0.5, 0.8333, 0.2723], ["H", 0.5, 0.3333, 0.2723], ["H", 0.6667, 0.6667, 0.2723], ["H", 0.8333, 0.0, 0.2723], ["H", 0.6667, 0.1667, 0.2723], ["H", 0.8333, 0.5, 0.2723], ["H", 0.0, 0.8333, 0.2723], ["H", 0.0, 0.3333, 0.2723], ["O", 0.8924, 0.5648, 0.9105], ["Hf", 0.0438, 0.2049, 0.7063], ["O", 0.7145, 0.2513, 0.7854], ["O", 0.1606, 0.8409, 0.9607], ["O", 0.3456, 0.1773, 0.6721], ["O", 0.9859, 0.335, 0.9104], ["Hf", 0.5446, 0.1678, 0.8702], ["Hf", 0.9746, 0.6794, 0.8128], ["O", 0.4943, 0.0057, 0.6703], ["O", 0.2133, 0.0381, 0.8427], ["O", 0.6646, 0.3329, 0.6727], ["O", 0.0512, 0.3175, 0.8421], ["O", 0.3922, 0.0398, 0.7264], ["O", 0.3412, 0.4985, 0.9111], ["O", 0.24, 0.4905, 0.7864], ["O", 0.3734, 0.1644, 0.8966], ["O", 0.8976, 0.0121, 0.7277], ["Ti", 0.6054, 0.9471, 0.9281], ["O", 0.5317, 0.5424, 0.7846], ["Hf", 0.2632, 0.6578, 0.758], ["O", 0.1432, 0.3233, 0.9609], ["Hf", 0.4832, 0.513, 0.834], ["O", 0.7823, 0.0499, 0.9103], ["O", 0.9927, 0.019, 0.6721], ["O", 0.6645, 0.2097, 0.7242], ["O", 0.5916, 0.5742, 0.8769], ["O", 0.4934, 0.9957, 0.9613], ["Hf", 0.4696, 0.6385, 0.7016], ["O", 0.5373, 0.7894, 0.9003], ["O", 0.5186, 0.5151, 0.961], ["O", 0.9767, 0.507, 0.6733], ["O", 0.7823, 0.5311, 0.7949], ["Hf", 0.1861, 0.5191, 0.93], ["O", 0.9737, 0.3292, 0.7247], ["O", 0.3307, 0.3344, 0.8137], ["O", 0.1058, 0.8741, 0.7892], ["O", 0.6541, 0.9689, 0.78], ["Hf", 0.2994, 0.9472, 0.8122], ["O", 0.1659, 0.3312, 0.672], ["O", 0.5064, 0.376, 0.738], ["O", 0.7961, 0.778, 0.9086], ["Hf", 0.8306, 0.8462, 0.6987], ["Hf", 0.9787, 0.1526, 0.9357], ["O", 0.3659, 0.8483, 0.78], ["Ti", 0.9887, 0.6638, 0.703], ["Hf", 0.3404, 0.8677, 0.699], ["O", 0.8243, 0.7877, 0.7753], ["Hf", 0.8968, 0.1798, 0.8677], ["O", 0.4933, 0.5074, 0.6715], ["O", 0.3284, 0.5153, 0.7333], ["O", 0.0094, 0.4977, 0.9622], ["O", 0.4451, 0.7973, 0.7257], ["Hf", 0.955, 0.7534, 0.9275], ["O", 0.3364, 0.1579, 0.962], ["Hf", 0.5466, 0.6176, 0.9208], ["O", 0.7381, 0.2048, 0.8479], ["O", 0.158, 0.6951, 0.7226], ["O", 0.8411, 0.6757, 0.9647], ["O", 0.6735, 0.235, 0.9055], ["O", 0.934, 0.4891, 0.8343], ["O", 0.2103, 0.6752, 0.9018], ["O", 0.0874, 0.6051, 0.7855], ["O", 0.1611, 0.8239, 0.6715], ["O", 0.837, 0.5148, 0.7238], ["O", 0.3225, 0.6569, 0.9619], ["O", 0.429, 0.1183, 0.7887], ["O", 0.1397, 0.9237, 0.9061], ["Hf", 0.4964, 0.2369, 0.7051], ["O", 0.446, 0.9716, 0.8466], ["O", 0.0567, 0.1372, 0.893], ["O", 0.1914, 0.7345, 0.8381], ["O", 0.8193, 0.9739, 0.8507], ["O", 0.9929, 0.0013, 0.961], ["Ti", 0.1895, 0.0801, 0.8799], ["O", 0.8534, 0.6918, 0.6715], ["Hf", 0.3315, 0.3729, 0.7689], ["Ti", 0.8335, 0.3353, 0.7038], ["O", 0.3446, 0.6865, 0.6711], ["O", 0.5849, 0.3374, 0.8417], ["O", 0.6401, 0.7281, 0.8293], ["O", 0.981, 0.8152, 0.7231], ["O", 0.9709, 0.0608, 0.7929], ["Hf", 0.8268, 0.379, 0.9315], ["O", 0.6606, 0.6867, 0.723], ["O", 0.6604, 0.8244, 0.6717], ["O", 0.8508, 0.1956, 0.6741], ["O", 0.4536, 0.9641, 0.9044], ["Hf", 0.1414, 0.5143, 0.8244], ["O", 0.6822, 0.3475, 0.9635], ["O", 0.1732, 0.1921, 0.7418], ["O", 0.8302, 0.1779, 0.9626], ["Hf", 0.3276, 0.0077, 0.9344], ["Ti", 0.7618, 0.7748, 0.8654], ["Hf", 0.6932, 0.5703, 0.7572], ["O", 0.6411, 0.8347, 0.9588], ["Hf", 0.0282, 0.9756, 0.7612], ["O", 0.901, 0.7559, 0.8482], ["Ti", 0.7449, 0.3533, 0.819], ["Hf", 0.7691, 0.9123, 0.8031], ["O", 0.3487, 0.5995, 0.846], ["Hf", 0.5559, 0.0704, 0.7638], ["Hf", 0.3615, 0.7764, 0.8712]]}, "structure_after_r2scan": {"lattice_angstrom": [[9.228, 5.328, 0.0], [-9.228, 5.328, 0.0], [0.0, 0.0, 43.235]], "sites_fractional": [["Si", 0.9974, 0.4985, 0.6346], ["Si", 0.1654, 0.8317, 0.6334], ["Si", 0.0014, 0.004, 0.6337], ["Si", 0.1677, 0.3332, 0.6346], ["Si", 0.3343, 0.6671, 0.6331], ["Si", 0.3343, 0.1667, 0.6347], ["Si", 0.4994, 0.4989, 0.6337], ["Si", 0.6657, 0.832, 0.6338], ["Si", 0.5001, 0.0017, 0.6332], ["Si", 0.6658, 0.3323, 0.6347], ["Si", 0.8354, 0.6676, 0.6333], ["Si", 0.8347, 0.1693, 0.6352], ["C", 0.1652, 0.6646, 0.6197], ["C", 0.332, 0.9994, 0.6194], ["C", 0.1684, 0.1675, 0.6197], ["C", 0.333, 0.4999, 0.6194], ["C", 0.501, 0.8346, 0.6193], ["C", 0.5005, 0.3329, 0.6198], ["C", 0.6676, 0.6664, 0.6195], ["C", 0.8325, 0.0012, 0.6202], ["C", 0.6681, 0.1676, 0.6198], ["C", 0.8321, 0.4994, 0.6198], ["C", 0.0009, 0.8359, 0.6195], ["C", 0.0008, 0.3342, 0.6201], ["Si", 0.1661, 0.6657, 0.5758], ["Si", 0.3327, 0.9999, 0.5757], ["Si", 0.1672, 0.1667, 0.5759], ["Si", 0.3328, 0.4996, 0.5758], ["Si", 0.5004, 0.8337, 0.5756], ["Si", 0.5002, 0.3331, 0.576], ["Si", 0.6668, 0.6664, 0.5757], ["Si", 0.8329, 0.0004, 0.576], ["Si", 0.6672, 0.1669, 0.5759], ["Si", 0.8327, 0.4995, 0.5758], ["Si", 0.0004, 0.8342, 0.5757], ["Si", 0.0001, 0.3336, 0.5761], ["C", 0.1667, 0.5, 0.5612], ["C", 0.3333, 0.8333, 0.5612], ["C", 0.1667, 1.0, 0.5612], ["C", 0.3333, 0.3333, 0.5612], ["C", 0.5, 0.6667, 0.5612], ["C", 0.5, 0.1667, 0.5612], ["C", 0.6667, 0.5, 0.5612], ["C", 0.8333, 0.8333, 0.5612], ["C", 0.6667, 1.0, 0.5612], ["C", 0.8333, 0.3333, 0.5612], ["C", 0.0, 0.6667, 0.5612], ["C", 0.0, 0.1667, 0.5612], ["Si", 0.1667, 0.5, 0.5174], ["Si", 0.3333, 0.8333, 0.5174], ["Si", 0.1667, 1.0, 0.5174], ["Si", 0.3333, 0.3333, 0.5174], ["Si", 0.5, 0.6667, 0.5174], ["Si", 0.5, 0.1667, 0.5174], ["Si", 0.6667, 0.5, 0.5174], ["Si", 0.8333, 0.8333, 0.5174], ["Si", 0.6667, 1.0, 0.5174], ["Si", 0.8333, 0.3333, 0.5174], ["Si", 0.0, 0.6667, 0.5174], ["Si", 0.0, 0.1667, 0.5174], ["C", 0.1667, 0.6667, 0.5028], ["C", 0.3333, 0.0, 0.5028], ["C", 0.1667, 0.1667, 0.5028], ["C", 0.3333, 0.5, 0.5028], ["C", 0.5, 0.8333, 0.5028], ["C", 0.5, 0.3333, 0.5028], ["C", 0.6667, 0.6667, 0.5028], ["C", 0.8333, 0.0, 0.5028], ["C", 0.6667, 0.1667, 0.5028], ["C", 0.8333, 0.5, 0.5028], ["C", 0.0, 0.8333, 0.5028], ["C", 0.0, 0.3333, 0.5028], ["Si", 0.1667, 0.6667, 0.4591], ["Si", 0.3333, 0.0, 0.4591], ["Si", 0.1667, 0.1667, 0.4591], ["Si", 0.3333, 0.5, 0.4591], ["Si", 0.5, 0.8333, 0.4591], ["Si", 0.5, 0.3333, 0.4591], ["Si", 0.6667, 0.6667, 0.4591], ["Si", 0.8333, 0.0, 0.4591], ["Si", 0.6667, 0.1667, 0.4591], ["Si", 0.8333, 0.5, 0.4591], ["Si", 0.0, 0.8333, 0.4591], ["Si", 0.0, 0.3333, 0.4591], ["C", 1.0, 0.5, 0.4447], ["C", 0.1667, 0.8333, 0.4447], ["C", 0.0, 0.0, 0.4447], ["C", 0.1667, 0.3333, 0.4447], ["C", 0.3333, 0.6667, 0.4447], ["C", 0.3333, 0.1667, 0.4447], ["C", 0.5, 0.5, 0.4447], ["C", 0.6667, 0.8333, 0.4447], ["C", 0.5, 1.0, 0.4447], ["C", 0.6667, 0.3333, 0.4447], ["C", 0.8333, 0.6667, 0.4447], ["C", 0.8333, 0.1667, 0.4447], ["Si", 1.0, 0.5, 0.4009], ["Si", 0.1667, 0.8333, 0.4009], ["Si", 0.0, 0.0, 0.4009], ["Si", 0.1667, 0.3333, 0.4009], ["Si", 0.3333, 0.6667, 0.4009], ["Si", 0.3333, 0.1667, 0.4009], ["Si", 0.5, 0.5, 0.4009], ["Si", 0.6667, 0.8333, 0.4009], ["Si", 0.5, 1.0, 0.4009], ["Si", 0.6667, 0.3333, 0.4009], ["Si", 0.8333, 0.6667, 0.4009], ["Si", 0.8333, 0.1667, 0.4009], ["C", 0.1667, 0.6667, 0.3863], ["C", 0.3333, 0.0, 0.3863], ["C", 0.1667, 0.1667, 0.3863], ["C", 0.3333, 0.5, 0.3863], ["C", 0.5, 0.8333, 0.3863], ["C", 0.5, 0.3333, 0.3863], ["C", 0.6667, 0.6667, 0.3863], ["C", 0.8333, 0.0, 0.3863], ["C", 0.6667, 0.1667, 0.3863], ["C", 0.8333, 0.5, 0.3863], ["C", 0.0, 0.8333, 0.3863], ["C", 0.0, 0.3333, 0.3863], ["H", 0.1667, 0.6667, 0.3616], ["H", 0.3333, 0.0, 0.3616], ["H", 0.1667, 0.1667, 0.3616], ["H", 0.3333, 0.5, 0.3616], ["H", 0.5, 0.8333, 0.3616], ["H", 0.5, 0.3333, 0.3616], ["H", 0.6667, 0.6667, 0.3616], ["H", 0.8333, 0.0, 0.3616], ["H", 0.6667, 0.1667, 0.3616], ["H", 0.8333, 0.5, 0.3616], ["H", 0.0, 0.8333, 0.3616], ["H", 0.0, 0.3333, 0.3616], ["Si", 0.9992, 0.4992, 0.0005], ["Si", 0.164, 0.8306, 0.0003], ["Si", 0.9992, 0.9982, 0.0003], ["Si", 0.1663, 0.3324, 0.0], ["Si", 0.3303, 0.6646, 0.0005], ["Si", 0.3336, 0.1651, 0.9995], ["Si", 0.5018, 0.5017, 0.9975], ["Si", 0.6624, 0.8323, 0.9974], ["Si", 0.4999, 0.9985, 0.0005], ["Si", 0.6673, 0.334, 0.0003], ["Si", 0.8349, 0.6668, 0.0004], ["Si", 0.8324, 0.1668, 0.0007], ["C", 0.1646, 0.6655, 0.0148], ["C", 0.3325, 0.9979, 0.0144], ["C", 0.1669, 0.1662, 0.0141], ["C", 0.3339, 0.4985, 0.0137], ["C", 0.4989, 0.8316, 0.0141], ["C", 0.4995, 0.3342, 0.0133], ["C", 0.6669, 0.6683, 0.0129], ["C", 0.8304, 0.9978, 0.0135], ["C", 0.6658, 0.1657, 0.0146], ["C", 0.8337, 0.5, 0.015], ["C", 0.0002, 0.8336, 0.0149], ["C", 1.0, 0.3329, 0.0147], ["Si", 0.166, 0.6665, 0.0583], ["Si", 0.3331, 0.9994, 0.0581], ["Si", 0.167, 0.1668, 0.058], ["Si", 0.3336, 0.4993, 0.0577], ["Si", 0.5001, 0.8329, 0.0579], ["Si", 0.4997, 0.3338, 0.0575], ["Si", 0.6664, 0.6672, 0.0574], ["Si", 0.8321, 0.9989, 0.0577], ["Si", 0.6664, 0.1663, 0.0582], ["Si", 0.8335, 0.5, 0.0583], ["Si", 0.0002, 0.8334, 0.0583], ["Si", 1.0, 0.3333, 0.0583], ["C", 0.1667, 0.5, 0.0727], ["C", 0.3333, 0.8333, 0.0727], ["C", 0.1667, 1.0, 0.0727], ["C", 0.3333, 0.3333, 0.0727], ["C", 0.5, 0.6667, 0.0727], ["C", 0.5, 0.1667, 0.0727], ["C", 0.6667, 0.5, 0.0727], ["C", 0.8333, 0.8333, 0.0727], ["C", 0.6667, 1.0, 0.0727], ["C", 0.8333, 0.3333, 0.0727], ["C", 0.0, 0.6667, 0.0727], ["C", 0.0, 0.1667, 0.0727], ["Si", 0.1667, 0.5, 0.1165], ["Si", 0.3333, 0.8333, 0.1165], ["Si", 0.1667, 1.0, 0.1165], ["Si", 0.3333, 0.3333, 0.1165], ["Si", 0.5, 0.6667, 0.1165], ["Si", 0.5, 0.1667, 0.1165], ["Si", 0.6667, 0.5, 0.1165], ["Si", 0.8333, 0.8333, 0.1165], ["Si", 0.6667, 1.0, 0.1165], ["Si", 0.8333, 0.3333, 0.1165], ["Si", 0.0, 0.6667, 0.1165], ["Si", 0.0, 0.1667, 0.1165], ["C", 0.1667, 0.6667, 0.1311], ["C", 0.3333, 0.0, 0.1311], ["C", 0.1667, 0.1667, 0.1311], ["C", 0.3333, 0.5, 0.1311], ["C", 0.5, 0.8333, 0.1311], ["C", 0.5, 0.3333, 0.1311], ["C", 0.6667, 0.6667, 0.1311], ["C", 0.8333, 0.0, 0.1311], ["C", 0.6667, 0.1667, 0.1311], ["C", 0.8333, 0.5, 0.1311], ["C", 0.0, 0.8333, 0.1311], ["C", 0.0, 0.3333, 0.1311], ["Si", 0.1667, 0.6667, 0.1747], ["Si", 0.3333, 0.0, 0.1747], ["Si", 0.1667, 0.1667, 0.1747], ["Si", 0.3333, 0.5, 0.1747], ["Si", 0.5, 0.8333, 0.1747], ["Si", 0.5, 0.3333, 0.1747], ["Si", 0.6667, 0.6667, 0.1747], ["Si", 0.8333, 0.0, 0.1747], ["Si", 0.6667, 0.1667, 0.1747], ["Si", 0.8333, 0.5, 0.1747], ["Si", 0.0, 0.8333, 0.1747], ["Si", 0.0, 0.3333, 0.1747], ["C", 1.0, 0.5, 0.1891], ["C", 0.1667, 0.8333, 0.1891], ["C", 0.0, 0.0, 0.1891], ["C", 0.1667, 0.3333, 0.1891], ["C", 0.3333, 0.6667, 0.1891], ["C", 0.3333, 0.1667, 0.1891], ["C", 0.5, 0.5, 0.1891], ["C", 0.6667, 0.8333, 0.1891], ["C", 0.5, 1.0, 0.1891], ["C", 0.6667, 0.3333, 0.1891], ["C", 0.8333, 0.6667, 0.1891], ["C", 0.8333, 0.1667, 0.1891], ["Si", 1.0, 0.5, 0.2329], ["Si", 0.1667, 0.8333, 0.2329], ["Si", 0.0, 0.0, 0.2329], ["Si", 0.1667, 0.3333, 0.2329], ["Si", 0.3333, 0.6667, 0.2329], ["Si", 0.3333, 0.1667, 0.2329], ["Si", 0.5, 0.5, 0.2329], ["Si", 0.6667, 0.8333, 0.2329], ["Si", 0.5, 1.0, 0.2329], ["Si", 0.6667, 0.3333, 0.2329], ["Si", 0.8333, 0.6667, 0.2329], ["Si", 0.8333, 0.1667, 0.2329], ["C", 0.1667, 0.6667, 0.2475], ["C", 0.3333, 0.0, 0.2475], ["C", 0.1667, 0.1667, 0.2475], ["C", 0.3333, 0.5, 0.2475], ["C", 0.5, 0.8333, 0.2475], ["C", 0.5, 0.3333, 0.2475], ["C", 0.6667, 0.6667, 0.2475], ["C", 0.8333, 0.0, 0.2475], ["C", 0.6667, 0.1667, 0.2475], ["C", 0.8333, 0.5, 0.2475], ["C", 0.0, 0.8333, 0.2475], ["C", 0.0, 0.3333, 0.2475], ["H", 0.1667, 0.6667, 0.2723], ["H", 0.3333, 0.0, 0.2723], ["H", 0.1667, 0.1667, 0.2723], ["H", 0.3333, 0.5, 0.2723], ["H", 0.5, 0.8333, 0.2723], ["H", 0.5, 0.3333, 0.2723], ["H", 0.6667, 0.6667, 0.2723], ["H", 0.8333, 0.0, 0.2723], ["H", 0.6667, 0.1667, 0.2723], ["H", 0.8333, 0.5, 0.2723], ["H", 0.0, 0.8333, 0.2723], ["H", 0.0, 0.3333, 0.2723], ["O", 0.862, 0.5174, 0.9091], ["Hf", 0.0518, 0.1914, 0.7067], ["O", 0.7224, 0.207, 0.7884], ["O", 0.1604, 0.8288, 0.9616], ["O", 0.345, 0.1696, 0.6725], ["O", 0.9965, 0.3286, 0.9115], ["Hf", 0.5457, 0.1264, 0.8715], ["Hf", 0.9565, 0.6524, 0.807], ["O", 0.4907, 0.0034, 0.671], ["O", 0.2243, 0.0098, 0.8438], ["O", 0.6647, 0.3218, 0.6731], ["O", 0.0558, 0.3022, 0.8415], ["O", 0.3883, 0.0188, 0.7276], ["O", 0.3581, 0.5607, 0.9075], ["O", 0.2366, 0.4682, 0.7855], ["O", 0.3809, 0.1428, 0.8974], ["O", 0.9086, 0.9986, 0.7287], ["Ti", 0.6218, 0.9623, 0.9268], ["O", 0.5324, 0.5322, 0.7829], ["Hf", 0.2638, 0.6365, 0.7571], ["O", 0.1537, 0.3282, 0.9612], ["Hf", 0.4822, 0.5018, 0.8341], ["O", 0.8103, 0.0401, 0.9101], ["O", 0.9932, 0.0104, 0.6722], ["O", 0.6667, 0.1901, 0.725], ["O", 0.5882, 0.5615, 0.8774], ["O", 0.4967, 0.9943, 0.962], ["Hf", 0.4771, 0.6331, 0.7016], ["O", 0.5743, 0.8096, 0.8983], ["O", 0.5119, 0.5166, 0.9596], ["O", 0.9784, 0.4964, 0.673], ["O", 0.7637, 0.4849, 0.7926], ["Hf", 0.1827, 0.5164, 0.932], ["O", 0.9761, 0.3123, 0.7245], ["O", 0.3426, 0.3172, 0.8128], ["O", 0.1182, 0.8549, 0.7889], ["O", 0.6633, 0.9335, 0.7776], ["Hf", 0.3035, 0.9093, 0.8144], ["O", 0.1642, 0.3224, 0.6722], ["O", 0.5086, 0.3539, 0.7376], ["O", 0.8087, 0.7531, 0.9075], ["Hf", 0.835, 0.8354, 0.6991], ["Hf", 0.9965, 0.1498, 0.9352], ["O", 0.374, 0.8165, 0.7813], ["Ti", 0.9893, 0.6479, 0.702], ["Hf", 0.3383, 0.8519, 0.6988], ["O", 0.8428, 0.7518, 0.7773], ["Hf", 0.9106, 0.1527, 0.8669], ["O", 0.4946, 0.5026, 0.6712], ["O", 0.3336, 0.5024, 0.7322], ["O", 0.0016, 0.4945, 0.9618], ["O", 0.4483, 0.7878, 0.7258], ["Hf", 0.9653, 0.7126, 0.9257], ["O", 0.3321, 0.1495, 0.9619], ["Hf", 0.5688, 0.6361, 0.9209], ["O", 0.7477, 0.1825, 0.8526], ["O", 0.1584, 0.6791, 0.7222], ["O", 0.8496, 0.6711, 0.9631], ["O", 0.6591, 0.1634, 0.9116], ["O", 0.9307, 0.4704, 0.8317], ["O", 0.1769, 0.6649, 0.905], ["O", 0.088, 0.5892, 0.7845], ["O", 0.1613, 0.8154, 0.6715], ["O", 0.8393, 0.5003, 0.7235], ["O", 0.3165, 0.6548, 0.9633], ["O", 0.4399, 0.0816, 0.7915], ["O", 0.1353, 0.9085, 0.9072], ["Hf", 0.4951, 0.2113, 0.7048], ["O", 0.453, 0.9346, 0.8491], ["O", 0.0817, 0.1384, 0.8929], ["O", 0.2008, 0.7062, 0.8406], ["O", 0.8376, 0.9519, 0.8489], ["O", 0.9988, 0.0035, 0.9625], ["Ti", 0.1993, 0.0613, 0.8802], ["O", 0.854, 0.6814, 0.6715], ["Hf", 0.3366, 0.3597, 0.7688], ["Ti", 0.8333, 0.3161, 0.7035], ["O", 0.348, 0.6805, 0.6712], ["O", 0.5861, 0.2946, 0.8438], ["O", 0.6501, 0.7069, 0.8285], ["O", 0.9869, 0.8028, 0.7226], ["O", 0.9828, 0.0345, 0.7919], ["Hf", 0.8194, 0.3442, 0.9322], ["O", 0.6659, 0.6765, 0.7237], ["O", 0.6649, 0.8191, 0.6722], ["O", 0.846, 0.1843, 0.6736], ["O", 0.4343, 0.9255, 0.9069], ["Hf", 0.1389, 0.4971, 0.8235], ["O", 0.6821, 0.3378, 0.9632], ["O", 0.184, 0.1758, 0.741], ["O", 0.8363, 0.1715, 0.9621], ["Hf", 0.3259, 0.9935, 0.9361], ["Ti", 0.7724, 0.7522, 0.8646], ["Hf", 0.6875, 0.5422, 0.7557], ["O", 0.6453, 0.8336, 0.9581], ["Hf", 0.0498, 0.9606, 0.76], ["O", 0.9046, 0.7251, 0.8463], ["Ti", 0.7442, 0.3201, 0.82], ["Hf", 0.7816, 0.885, 0.8016], ["O", 0.3468, 0.5731, 0.8453], ["Hf", 0.5606, 0.0374, 0.7643], ["Hf", 0.3515, 0.7375, 0.8768]]}, "definitions": "The barrier for holes is the channel's valence edge less the insulator's, and that for electrons is the insulator's conduction edge less the channel's. By our own rule, the glass's valence edge passes over one filled level for every 20 anions, which in oxides usually puts it 0.2 to 0.7 eV under the highest, and with nitrogen can put it further. Its conduction edge passes over up to as many empty levels that are spread over fewer than ten atoms.", "run_times": ["r²SCAN and HSE06 on the channel's crystal (8 atoms): 8 s on 16 vCPUs (Intel Xeon).", "melt, quench and vibrations of the glass with PET-MAD, 6 runs (105 atoms): 1,038 to 2,885 s each on 4 vCPUs (AMD EPYC, Intel Xeon).", "r²SCAN relaxation of the glass in the DFT code, 6 runs (105 atoms): 262 to 854 s each on 16 vCPUs (AMD EPYC, Intel Xeon).", "levels of the glass in the DFT code, once with HSE06 and twice with dielectric-dependent PBE0, 6 runs (105 atoms): 416 to 771 s each on 16 vCPUs (AMD EPYC, Intel Xeon).", "melt and quench of the insulator on the channel with PET-MAD, 10 runs (270 atoms): 1,219 to 1,654 s each on 16 vCPUs (AMD EPYC).", "r²SCAN relaxation of the stack in the DFT code, 10 runs (366 atoms): 202 to 742 s each on 16 vCPUs (AMD EPYC, Intel Xeon)."]}